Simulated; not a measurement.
{"formula": "Rb2Pt3USe6", "space_group": "Fmmm", "property": "magnetic ground state among collinear orders", "method": {"name": "r²SCAN+rVV10", "program": "dft", "known_error": "On compounds of Ce, Yb and the actinides in our tests, it told rightly whether a magnet has a net moment or is an antiferromagnet in 29 of 41, and gave moments to 30 of 43 that have no magnetic order. Its competing phases and elements may have used any of our builds. Put on one zero, their energies agreed within 0.13 meV per atom in nine of ten, but about one magnetic run in fifty ended in another state."}, "notes": ["The moments are spins alone, and a site's is that within a sphere whose radius is about 0.4 of its atom's shortest bond.", "The values with spin–orbit coupling rest on a further run, with no atom moved and the spins started along c. All the others leave it out. A small change in an actinide's spin doesn't show that the coupling matters little.", "A partly filled 5f shell has several states in r²SCAN, and a calculation can end in one that is up to 0.1 eV per atom above the lowest, with another gap and another ranking of the magnetic orders.", "The moments on uranium are the spins alone, without the orbital moment, which opposes the spin and is usually as large or larger. The real moments on uranium, and their order, may be quite different, or they may vanish.", "r²SCAN puts the filled 5f levels of uranium too high and the empty ones too low, so the real gap may be much wider than r²SCAN's."], "caution": "Some of these results are doubtful; see the notes after them.", "values": {"magnetic_order": "ferromagnetic", "kind_of_order_is_decided_in_this_method": false, "net_moment_μB_per_formula_unit": 2.0, "magnetisation_T": 0.071, "site_moments_μB": {"U": 1.91}, "with_spin_orbit": {"sizes_of_spin_moments_μB": {"U": 1.78}, "net_spin_moment_μB_per_formula_unit": 1.9}, "without_it_on_the_same_k_points": {"sizes_of_spin_moments_μB": {"U": 1.91}, "net_spin_moment_μB_per_formula_unit": 2.0}, "list_of_orders": [{"order": "spins opposed in none of the U–U pairs at 5.79 Å, all at 5.89 Å and all at 7.94 Å", "energy_meV_per_magnetic_atom": -0.8}, {"order": "spins opposed in none of the U–U pairs at 5.79 Å, all at 5.89 Å and none at 7.94 Å", "energy_meV_per_magnetic_atom": -0.7}, {"order": "spins opposed in half of the U–U pairs at 5.79 Å, all at 5.89 Å and half at 7.94 Å", "energy_meV_per_magnetic_atom": -0.2}, {"order": "parallel spins", "energy_meV_per_magnetic_atom": 0}, {"order": "spins opposed in all of the U–U pairs at 5.79 Å, all at 5.89 Å and none at 7.94 Å", "energy_meV_per_magnetic_atom": 0.0}]}, "structure": {"cell": {"a": 10.053, "b": 14.818, "c": 17.523}, "sites": [["Rb", "8f", 0.25, 0.25, 0.25], ["Rb", "8h", 0, 0.1755, 0], ["Pt", "8g", 0.3332, 0, 0], ["Pt", "16n", 0.1667, 0, 0.1617], ["U", "8i", 0, 0, 0.3318], ["Se", "16m", 0, 0.1146, 0.1988], ["Se", "32p", 0.1913, 0.1159, 0.4003]], "relaxed_in": "r²SCAN+rVV10", "starting_structure": "a measured one from the Crystallography Open Database"}, "ground_state": {"method": "r²SCAN+rVV10", "program": "dft", "energy_above_hull_meV_per_atom": 0}, "notes_on_the_results": {"notes": ["By their coarse meshes of k-points, the list's energies can be several meV off.", "The lowest orders that were compared lie within 1 meV per magnetic atom of each other, so in this method the crystal would order only below about 10 K, if at all, unless other pairs of spins couple more strongly.", "The magnetic order is undecided, since the lowest states are too close to rank with confidence. One of them has opposed spins and no net moment, and the values are for another.", "No state is clearly lower than this one, of those found from 11 collinear starts. The list's distances and energies, per U, are from rougher runs with fewer k-points, on the structure relaxed from parallel spins. With the full k-points, and relaxed only where that promised a gain, the best other state lies 0.8 meV per U lower. That is so slight that parallel spins are shown by convention. The gap depends on the order: in r²SCAN+rVV10 and on the same k-points, another state, with opposed spins and no net moment, has a gap that is 0.22 eV wider. In the rougher runs, an opposed order at 0.0 meV per U has a gap in r²SCAN+rVV10 that is 0.31 eV wider than parallel spins'. The list leaves out further states, from 0.0 up.", "The ground state's band edges weren't searched for again with spin–orbit coupling, so its gap with that may be too wide."]}}